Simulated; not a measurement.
{"formula": "FrYbCuS3", "space_group": "Cmcm", "property": "Bader charges", "method": {"name": "r²SCAN+rVV10, with Bader's analysis of the density", "program": "our DFT code", "known_error": "In our tests on over 100 crystals, our DFT code's and VASP's mean charges of an element differed by 0.01 e in the median, and by about 0.3 e at most, in perchlorates, where our DFT code's match a calculation with all the electrons."}, "notes": ["Sites are numbered by element in the order of the structure's list, and are given only where an element's atoms differ by 0.05 e or more.", "A Bader charge is not an oxidation state: in a salt it's usually smaller, and in an alloy it also counts how the atoms share the space.", "Our own script averages the atoms' charges, and gives any maximum of the density on a bond between two like atoms of a non-metal or metalloid to those atoms.", "Electrons between the atoms, as in an electride, count as an atom's unless the density has a maximum there.", "The values leave out spin–orbit coupling.", "The remaining notes are on the crystal's structure and ground state.", "Nearly all the compounds of Fr from which the hull is built are copies of like elements' compounds, so a missing competing phase is likelier than usual.", "r²SCAN binds trivalent Yb too weakly, by about 0.6 eV for each Yb atom beyond its usual error, and divalent YbCl₂ by 0.4, in our tests against measurement. It also puts Yb's filled 4f levels too high, which narrows the gap of a compound of divalent Yb or closes it.", "r²SCAN+rVV10 can give a metal moments that are too large, or that the real one lacks, and can choose the wrong order."], "caution": "The crystal's structure or ground state is in some doubt; see the notes after the results.", "structure": {"cell": {"a": 3.918, "b": 15.3, "c": 10.401}, "sites": [["Fr", "4c", 0, 0.2649, 0.25], ["Yb", "4a", 0, 0, 0], ["Cu", "4c", 0, 0.545, 0.25], ["S", "4c", 0, 0.9621, 0.25], ["S", "8f", 0, 0.3855, 0.5582]], "relaxed_in": "r²SCAN+rVV10", "starting_structure": "a guess, made by putting other elements into another crystal's structure, with its cell estimated from like compounds, by learned potentials and a fit to DFT's volumes"}, "values": {"mean_charges_e": {"Fr": 0.83, "Yb": 1.81, "Cu": 0.6, "S": -1.08}, "charges_of_unlike_sites_e": {"S1": -1.04, "S2": -1.1}, "mean_basin_volumes_Å3": {"Fr": 39.3, "Yb": 14.1, "Cu": 12.9, "S": 29.9}}, "ground_state": {"method": "r²SCAN+rVV10", "program": "our DFT code", "energy_above_hull_meV_per_atom": 18, "magnetic_order": "antiferromagnetic", "kind_of_order_is_decided_in_this_method": false}, "notes_on_the_results": {"notes": ["The remaining notes are on the crystal's structure and ground state.", "The magnetic order is undecided, since the lowest states are too close to rank with confidence.", "With an open 4f shell on Yb, the crystal may really have a gap: in our tests r²SCAN left none in NaYbS₂, to which HSE06 gave 2.2 eV.", "Spin–orbit coupling takes the ground state's density of states at the Fermi level from 0.50 to 0.62 per eV per atom."]}, "run_times": {"this_property": ["Our DFT code, r²SCAN+rVV10 single point with Bader charges (24 atoms, 160 k-points, spin-polarised): 4.8 min on 16 vCPUs (Intel Xeon)."]}}